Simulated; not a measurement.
{"formula": "Ag2HgSiTe3Se", "space_group": "Cm", "property": "a calculation that gave no result", "of": {"calculation": "a switching path"}, "method": {"name": "a switching path, for the crystal as relaxed in r²SCAN+rVV10", "program": "The DFT code for the ground state"}, "notes": ["The remaining notes are on the crystal's structure and ground state.", "r²SCAN+rVV10 puts Cu's and Ag's filled d levels too high, so such a compound's gap is typically 0.6 to 1.1 eV too narrow, and can close."], "caution": "The crystal's structure or ground state is in some doubt; see the notes after the results.", "structure": {"cell": {"a": 8.889, "b": 8.701, "c": 7.447, "beta": 125.55}, "sites": [["Ag", "4b", 0, 0.2259, 0], ["Hg", "2a", 0.4059, 0, 0.4877], ["Si", "2a", 0.9628, 0, 0.532], ["Te", "2a", 0.3158, 0, 0.7897], ["Te", "4b", 0.3719, 0.2748, 0.27], ["Se", "2a", 0.8376, 0, 0.7218]], "relaxed_in": "r²SCAN+rVV10", "starting_structure": "a calculated one from the Open Quantum Materials Database"}, "ground_state": {"method": "r²SCAN+rVV10", "program": "dft", "energy_above_hull_meV_per_atom": 45, "magnetic_order": "none"}, "notes_on_the_results": {"notes": ["The polarisation would be the change from a reference, a non-polar structure halfway to the reversed crystal, and each one that DFT was given couldn't be relaxed, or changed too far as it relaxed. The search found only far references, which take a large shear, or a shift of over 1.2 Å for some atom or 0.56 Å as a root mean square. A real crystal may well not switch by so long a route.", "The remaining notes are on the crystal's structure and ground state.", "The crystal's relaxation moved far from the starting structure."]}, "run_times": {"this_calculation": ["The learned potential PET-OMat, screening of polarisation-switching paths (8 atoms, 2 paths): 13 s on 4 vCPUs (AMD EPYC).", "r²SCAN+rVV10 relaxation, 6 runs (8 atoms): from 15 s (200 k-points, 6 steps) to 62 s (480 k-points, 5 steps) on 16 vCPUs (Intel Xeon), summing to 3.2 min.", "r²SCAN+rVV10 single point (8 atoms, 432 k-points): 50 s on 4 vCPUs (Intel Xeon).", "r²SCAN+rVV10 single point (8 atoms, 480 k-points): 12 s on 16 vCPUs (AMD EPYC).", "Together these used 58 vCPU-minutes."]}}